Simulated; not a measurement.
{"formula": "Na3FeS3", "space_group": "P2_1/c", "property": "band gap and magnetic moments under pressure", "method": {"name": "r²SCAN, from cells of slightly less and more volume with the shape and atoms relaxed, at 0 K", "program": "dft", "known_error": "In our tests of r²SCAN on nine mostly stiff crystals without moments, the gap's dE/d ln V was on average 1.0 eV from the measured one and its dE/dP 7 meV per GPa, though a soft crystal's error per GPa can be many times that, and those tests say nothing of a magnet's slopes."}, "notes": ["The remaining notes are on the crystal's structure and ground state.", "r²SCAN can choose the wrong magnetic order, or give one to a crystal that really has none."], "caution": "Some of these results are doubtful; see the notes after them.", "values": {"gap_slope_with_pressure_meV_per_GPa": -33.3, "gap_slope_with_log_volume_eV": 0.97, "least_direct_gap_slope_with_log_volume_eV": 0.78, "log_moment_slope_with_log_volume": 0.06, "hydrostatic_bulk_modulus_GPa": 29.1}, "structure": {"cell": {"a": 7.116, "b": 6.855, "c": 14.441, "beta": 119.91}, "sites": [["Na", "4e", 0.0563, 0.018, 0.2829], ["Na", "4e", 0.2732, 0.5127, 0.614], ["Na", "4e", 0.3061, 0.0129, 0.596], ["Fe", "4e", 0.3445, 0.6315, 0.4227], ["S", "4e", 0.0544, 0.7486, 0.4263], ["S", "4e", 0.3455, 0.7296, 0.2748], ["S", "4e", 0.3438, 0.2015, 0.9271]], "relaxed_in": "r²SCAN", "starting_structure": "a calculated one from the Materials Project"}, "ground_state": {"method": "r²SCAN", "program": "dft", "energy_above_hull_meV_per_atom": 0, "band_gap_eV": 1.57, "magnetic_order": "antiferromagnetic"}, "notes_on_the_results": {"notes": ["With 2% less and more volume (steps of 0.02 in ln V), and the shape and atoms relaxed, in the same magnetic order, the pressure changes by +0.61 and −0.55 GPa, which is a bulk modulus of 29.1 GPa. Each 1% of volume changes a by 0.36%, b by 0.37% and c by 0.36%, and the angles too.", "The r²SCAN gap changes by −20 meV when squeezed and by +19 meV when stretched, so dE/d ln V is 0.97 eV and dE/dP is −33.3 meV per GPa.", "The least direct gap changes by −16 meV when squeezed and by +15 meV when stretched, so its dE/d ln V is 0.78 eV and its dE/dP is −26.8 meV per GPa.", "The integral of the spin density's size, which is 0.64 μB per atom, changes by −0.12% when squeezed and by +0.11% when stretched, so d ln m/d ln V is 0.06.", "A slope of under 1 eV in the volume is within the method's error, so even its sign is unsure.", "The remaining notes are on the crystal's structure and ground state.", "Without a U, the gap in r²SCAN of a compound with moments on an open d shell can be several times too narrow."]}, "run_times": {"this_property": ["r²SCAN relaxation in a fixed cell, 7 runs (28 atoms, 64 k-points, spin-polarised): from 47 s (1 step) to 1.8 min (5 steps) on 16 vCPUs (AMD EPYC), summing to 9.8 min.", "r²SCAN single point with band energies, 3 runs (28 atoms, 64 k-points, bands at 39 k-points, spin-polarised): 58 to 66 s each on 16 vCPUs (AMD EPYC), summing to 3.1 min.", "Together these used 3.5 vCPU-hours."]}}